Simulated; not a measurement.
{"formula": "Ba2TaVO6", "space_group": "I4/mmm", "property": "Bader charges", "method": {"name": "r²SCAN+U (U = 1 eV on V), with Bader's analysis of the density", "program": "our DFT code", "known_error": "In our tests on over 100 crystals, our DFT code's and VASP's mean charges of an element differed by 0.01 e in the median, and by about 0.3 e at most, in perchlorates, where our DFT code's match a calculation with all the electrons."}, "notes": ["A Bader charge is not an oxidation state: in a salt it's usually smaller, and in an alloy it also counts how the atoms share the space.", "Our own script averages the atoms' charges, and gives any maximum of the density on a bond between two like atoms of a non-metal or metalloid to those atoms.", "The values leave out spin–orbit coupling.", "The remaining notes are on the crystal's structure and ground state.", "In our tests on oxides, the gap in r²SCAN with a U missed measured ones by 0.5 eV on average, and was about as often too wide as too narrow.", "r²SCAN+U can choose the wrong magnetic order, or give one to a crystal that really has none.", "With a U, an order of the d orbitals can distort a crystal far more than it really does."], "caution": "The crystal's structure or ground state is in some doubt; see the notes after the results.", "values": {"mean_charges_e": {"Ba": 1.58, "Ta": 2.94, "V": 1.98, "O": -1.35}, "mean_basin_volumes_Å3": {"Ba": 20.8, "Ta": 8.9, "V": 8.0, "O": 12.4}}, "structure": {"cell": {"a": 5.687, "c": 8.227}, "sites": [["Ba", "4d", 0, 0.5, 0.25], ["Ta", "2a", 0, 0, 0], ["V", "2b", 0, 0, 0.5], ["O", "4e", 0, 0, 0.2422], ["O", "8h", 0.2492, 0.2492, 0]], "relaxed_in": "r²SCAN+U (U = 1 eV on V)", "starting_structure": "a calculated one from the Alexandria database"}, "ground_state": {"method": "r²SCAN+U", "program": "our DFT code", "energy_above_hull_meV_per_atom": 0, "magnetic_order": "antiferromagnetic"}, "notes_on_the_results": {"notes": ["The remaining notes are on the crystal's structure and ground state.", "The crystal's relaxation began in space group Fm-3m with 10 atoms in the primitive cell, and didn't keep that symmetry.", "The lowest calculated mixture of competing phases rests on the fitted energy of V, with which that metal's compounds are usually off by 0.1 eV for each of its atoms, and seldom by over 0.3. Alloys and other metal-rich compounds of V are left out in r²SCAN+U, and one of them might lower the mixture.", "Against the structure on which the magnetic orders were first compared, the lowest one's relaxation strains the crystal by up to 1.6%."]}, "run_times": {"this_property": ["Our DFT code, r²SCAN+U single point with Bader charges (20 atoms, 216 k-points, spin-polarised): 23 s on 16 vCPUs (AMD EPYC)."]}}